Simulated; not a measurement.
{"material": "amorphous Ti₃₆Ta₂₆Y₂₀Zr₁₈ oxide", "nominal_atomic_percent": {"O": 67.0, "Ta": 8.58, "Ti": 11.88, "Y": 6.6, "Zr": 5.94}, "how_its_cells_were_made": "The learned potential PET-MAD-S 1.6 cooled 6 melts of about 101 atoms (starting temperature 3600 to 4500 K) at 80 to 98 K/ps, with its pressure corrected to DFT's, to 45% of their starting temperature, and then to 300 K in a few ps. VASP, in r²SCAN+rVV10 without spin, then relaxed each glass's atoms and volume at 0 K. Springs kept the hot anions from pairing. So fast a quench leaves more disorder than a real glass has, and the composition may really crystallise or unmix.", "cells": 6, "density": {"method": "The volume that VASP's r²SCAN+rVV10 gave after the learned potential's quench.", "known_error": "It was 4% from the measured density (root mean square) in 45 oxide glasses and dense films.", "g_per_cm3": 5.84}, "thermal_conductivity": {"method": "Calculated by the harmonic theory of Allen and Feldman, in r²SCAN+rVV10 without spin, by our plane-wave PAW DFT code. That relaxed each cell's atoms again at its volume, to 0.003 eV/Å, and found its force constants by perturbation theory, at 500 eV and Γ. They were interpolated to 4×4×4 wavevectors, with the long-ranged forces of the Born charges. A mode's diffusivity sums its couplings to the others by the heat flux, and we gave that sum's delta function a Gaussian's standard deviation of 1.1 to 1.2 meV, which is four spacings of the lower half of the modes. The modes have Bose–Einstein statistics, and the structure is frozen at every temperature. Anharmonicity, the long free paths of sound waves, any electrons' heat and a film's interfaces are left out.", "known_error": "It usually reads low, and it failed its check on films. For about 55 bulk oxide glasses at room temperature, it gave a median 0.8 of the measured value, and 0.65 to 1.1 for eight in ten. About a quarter of those were measured as diffusivities, which we multiplied by our own heat capacities. For 19 oxide and nitride films the median was 0.8 too, but that range was 0.5 to 1.6, and it predicted the changes between one laboratory's films no better than assuming none. In–Zn and In–Ga–Zn oxides read 0.45 to 0.75, and no oxide of Hf or Zr could be checked. Other temperatures are nearly unchecked, and the cold values can be much lower still, as Si₃N₄'s was at 100 K.", "numerical_tests": "In tests on three to fourteen oxide cells each, other k-points, a higher cutoff or HSE06 moved the value at 300 K by under 2%. Twice the atoms moved Al₂O₃'s by 2%, and SiO₂'s by −1 ± 8%. VASP's force constants, with our own sum, agreed within 3% in two cells.", "at_300_k_w_per_m_k": 0.927, "its_standard_error_over_the_cells": 0.02, "by_cell_at_300_k_w_per_m_k": {"1": 0.857, "2": 1.01, "3": 0.941, "4": 0.926, "5": 0.939, "6": 0.887}, "thermal_diffusivity_at_300_k_mm2_per_s": 0.369, "by_temperature_w_per_m_k": {"100 K": 0.433, "150 K": 0.619, "200 K": 0.756, "250 K": 0.855, "300 K": 0.927, "400 K": 1.02, "500 K": 1.07, "600 K": 1.1}}, "minimum_thermal_conductivity": {"method": "Cahill and Pohl's formula, for comparison, with the speeds of sound from Voigt's averages of VASP's r²SCAN+rVV10 elastic constants. For those a learned potential proposed how the ions follow a strain.", "known_error": "For about 75 oxides and nitrides, the value at 300 K was a median 1.0 times the measured one, and 0.7 to 1.6 for eight in ten. Such cells' Young's moduli average about a fifth under the measured ones, so the speeds are probably a tenth low.", "longitudinal_and_transverse_speeds_km_per_s": [5.5, 2.92], "at_300_k_w_per_m_k": 1.0, "at_high_temperature_w_per_m_k": 1.2}, "thermodynamics": {"method": "Our harmonic sums over the same r²SCAN+rVV10 modes of our DFT code, at constant volume.", "known_error": "They weren't checked against measurements. They leave out anharmonicity, expansion, the glass transition and the configurational entropy.", "heat_capacity_j_per_g_k": {"100 K": 0.168, "150 K": 0.262, "200 K": 0.335, "250 K": 0.39, "300 K": 0.43, "400 K": 0.482, "500 K": 0.511, "600 K": 0.53}, "vibrational_entropy_at_300_k_j_per_k_and_mole_of_atoms": 18.8, "zero_point_energy_mev_per_atom": 70.7}, "vibrations": {"method": "Our sums over the same harmonic r²SCAN+rVV10 modes and Allen–Feldman diffusivities of our DFT code, with the cells pooled. A participation ratio is 1 where all atoms share a mode's energy equally.", "known_error": "They weren't checked against measurements. In four cells of various glasses, VASP's wavenumbers agreed within about 5 cm⁻¹ (root mean square). So small a cell describes the lowest band poorly, and overstates a localised mode's participation ratio.", "columns": ["per cent of the modes", "their mean diffusivity in mm²/s", "per cent of the conductivity at 300 K", "their mean participation ratio at Γ", "per cent of the infrared intensity at Γ, by the Born charges of every cell"], "by_wavenumber_per_cm": {"0 to 50": [1.2, 1.152, 4.8, 0.13, 0.1], "50 to 100": [6.2, 0.541, 12.0, 0.22, 0.9], "100 to 150": [8.5, 0.428, 12.8, 0.29, 2.0], "150 to 200": [8.9, 0.397, 12.1, 0.38, 3.8], "200 to 250": [8.8, 0.355, 10.3, 0.42, 6.9], "250 to 300": [8.6, 0.344, 9.3, 0.44, 10.4], "300 to 350": [8.0, 0.333, 8.0, 0.43, 11.4], "350 to 400": [7.6, 0.32, 6.8, 0.4, 10.6], "400 to 450": [7.3, 0.305, 5.8, 0.37, 9.3], "450 to 500": [6.8, 0.282, 4.6, 0.35, 9.0], "500 to 550": [5.6, 0.282, 3.5, 0.31, 8.5], "550 to 600": [5.0, 0.289, 2.9, 0.29, 7.5], "600 to 650": [4.2, 0.295, 2.2, 0.27, 6.3], "650 to 700": [3.4, 0.294, 1.6, 0.27, 4.9], "700 to 750": [2.6, 0.309, 1.2, 0.26, 2.5], "750 to 800": [2.4, 0.326, 1.0, 0.23, 1.8], "800 to 850": [2.5, 0.218, 0.6, 0.16, 1.5], "850 to 900": [1.7, 0.177, 0.3, 0.11, 1.4], "900 to 950": [0.6, 0.14, 0.1, 0.05, 0.9], "950 to 1000": [0.1, 0.059, 0.0, 0.03, 0.2], "1000 to 1050": [0.1, 0.017, 0.0, null, 0.0]}}, "dielectric_response": {"method": "Perturbation theory in r²SCAN+rVV10 by our DFT code, on a shifted 2×2×2 mesh, with the ions' part from the harmonic modes at Γ. One soft mode can dominate that part in a cell, so these are medians over every cell.", "known_error": "These weren't themselves checked against measurements. In 356 oxide cells both constants were a median 2% above those of a method in VASP, whose static constant erred by about 25% against measured oxides. That one was 1.6 to 1.8 times too high for five of nine films with much La or Zr, and only 0.4 to 0.6 of the four highest measured constants, those of Nb₂O₅, SrTa₂O₆, LaLuO₃ and a bismuth borate.", "electronic_dielectric_constant": 4.79, "static_dielectric_constant": 26.5, "mean_born_charges_e": {"O": -2.56, "Ta": 6.29, "Ti": 4.88, "Y": 4.16, "Zr": 5.37}}, "run_times": ["r²SCAN+rVV10 relaxation, perturbation theory with a field and Allen–Feldman sums in our DFT code, 6 runs (97 to 103 atoms): 474 to 792 s each on 16 vCPUs (AMD EPYC)."]}